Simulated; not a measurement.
{"formula": "ZnSiN2", "space_group": "I-42d", "property": "surface energy and band edges", "of": {"face": "(1 1 0)", "termination": "N, with ZnSi at 0.18 Å beneath it as cut"}, "method": {"name": "r²SCAN on a slab, with HSE06 for the band edges that are marked so", "program": "dft", "known_error": "In our tests on ten faces, ionisation energies were on average 0.4 eV off in HSE06 and 0.8 in r²SCAN, and up to 1.1 and 1.7 too low (MgO), and seven faces' affinities 0.3 and 0.4 eV off on average, and up to 0.9 and 1.2; the surface energy is untested."}, "notes": ["The band edges are the crystal's own, and leave out the face's states in the gap.", "The cut breaks 7.7 Si–N (1.75 Å) and 7.7 Zn–N (2.04 Å) bonds per nm², for the two new faces together.", "The slab is bare and stoichiometric. A learned potential (PET-OMat) chose its cut and starting positions, from which r²SCAN relaxed it, with its middle held. A reconstruction may have been missed.", "The remaining notes are on the crystal's structure and ground state.", "The gap in r²SCAN is typically 20 to 30% too narrow, by our tests."], "values": {"surface_energy_J_per_m2": 2.32, "ionisation_energy_eV": 6.53, "electron_affinity_eV": 2.77, "ionisation_energy_hse06_eV": 7.11, "electron_affinity_hse06_eV": 2.52, "gap_at_face_eV": 2.85, "filled_surface_states_above_valence_top_eV": 0.44, "empty_surface_states_below_conduction_bottom_eV": 0.46, "tensile_surface_stress_averaged_over_directions_N_per_m": -0.2, "outer_atoms_move_out_from_slab_middle_A": {"N": 0.07}}, "structure": {"cell": {"a": 4.441, "c": 8.299}, "sites": [["Zn", "4a", 0, 0, 0], ["Si", "4b", 0, 0, 0.5], ["N", "8d", 0.3062, 0.25, 0.125]], "relaxed_in": "r²SCAN", "starting_structure": "a calculated one from the Alexandria database", "slab": {"atoms": 48, "thickness_A": 18.8, "surface_cell": {"a": 5.2, "b": 5.2, "gamma": 105.8}}}, "ground_state": {"method": "r²SCAN", "program": "dft", "energy_above_hull_meV_per_atom": 7, "magnetic_order": "none"}, "notes_on_the_results": {"notes": ["The remaining notes are on the crystal's structure and ground state.", "The crystal lies 7 meV per atom above another structure of this formula, one from the Materials Project in space group Pna2_1."]}, "run_times": {"this_property": ["The learned potential PET-OMat, first guess at the structure, which DFT may not use (8 atoms): 9 s on 4 vCPUs (Intel Xeon).", "The learned potential PET-OMat, screening and relaxations of candidate slabs, 3 runs (at most 128 atoms): from 53 s (1 face) to 8.3 min (13 faces) on 16 vCPUs, summing to 12 min.", "r²SCAN relaxation in a fixed cell, 6 runs (cell with vacuum): from 16 s (32 atoms, 16 k-points, 5 steps) to 47 s (48 atoms, 8 k-points, 18 steps) on 16 vCPUs (AMD EPYC), summing to 3.0 min.", "r²SCAN single point, 9 runs: from 5 s (8 atoms, 128 k-points) to 71 s (8 atoms, 2,431 k-points) on 4 vCPUs (AMD EPYC), summing to 3.1 min.", "r²SCAN single point, 10 runs: from 15 s (40 atoms, 20 k-points, cell with vacuum) to 4.5 min (80 atoms, 78 k-points, cell with vacuum) on 16 vCPUs (AMD EPYC), summing to 9.5 min.", "r²SCAN single point with band energies, 3 runs (cell with vacuum): from 37 s (48 atoms, 16 k-points, bands at 38 k-points) to 79 s (88 atoms, 10 k-points, bands at 21 k-points) on 16 vCPUs (AMD EPYC), summing to 3.0 min.", "r²SCAN single point with band energies (8 atoms, 75 k-points, bands at 1 k-point): 4 s on 4 vCPUs (AMD EPYC).", "HSE06 single point with band energies (8 atoms, 75 k-points, bands at 2 k-points): 10 s on 16 vCPUs (AMD EPYC).", "HSE06 single point, 3 runs (cell with vacuum): from 27 s (32 atoms, 9 k-points) to 47 s (48 atoms, 6 k-points) on 16 vCPUs (AMD EPYC), summing to 1.9 min.", "Together these used 8.2 vCPU-hours.", "These runs were for 5 cuts of its faces together."]}}